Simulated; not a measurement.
{"formula": "AgScSnSe3", "space_group": "Pnma", "property": "Mössbauer parameters", "of": {"nucleus": "119Sn"}, "method": {"name": "r²SCAN+rVV10", "program": "dft", "known_error": "In our tests its isomer shifts missed 27 measured ones by 0.12 mm/s on average, and its splittings were typically a quarter off, and too large for tin(II)."}, "notes": ["The parameters are for atoms at rest. Velocities are for the γ ray of 23.87 keV. The splitting has the sign of eQVzz, for the excited level's tabulated quadrupole moment Q of −132 mb (Stone, IAEA, INDC(NDS)-0833, 2021).", "The isomer shift is against CaSnO₃ or SnO₂, from the density at the nucleus by a straight line that is fitted to the measured shifts of 27 sites. How well it ranks similar crystals hasn't been tested.", "Spin–orbit coupling is left out, which can move the gradients at and beside Sn. In our tests it moved some heavy elements' by next to nothing, and Bi's in Bi₂Se₃ by over half.", "The remaining notes are on the crystal's structure and ground state.", "r²SCAN+rVV10 puts Cu's and Ag's filled d levels too high, so such a compound's gap is typically 0.6 to 1.1 eV too narrow, and can close."], "values": {"sites": {"Sn": {"isomer_shift_mm_per_s": 2.82, "quadrupole_splitting_mm_per_s": 1.18, "Vzz_1e21_V_per_m2": -13.7, "asymmetry": 0.46, "Vzz_axis": "at 66° to its shortest bond (to Se)"}}}, "structure": {"cell": {"a": 12.485, "b": 3.839, "c": 12.303}, "sites": [["Ag", "4c", 0.1932, 0.25, 0.0984], ["Sc", "4c", 0.4843, 0.25, 0.8537], ["Sn", "4c", 0.3236, 0.25, 0.4152], ["Se", "4c", 0.0101, 0.25, 0.1937], ["Se", "4c", 0.2679, 0.25, 0.7894], ["Se", "4c", 0.3953, 0.25, 0.0528]], "relaxed_in": "r²SCAN+rVV10", "starting_structure": "a calculated one from the Open Quantum Materials Database"}, "ground_state": {"method": "r²SCAN+rVV10", "program": "dft", "energy_above_hull_meV_per_atom": 87, "magnetic_order": "none"}, "notes_on_the_results": {"notes": ["By Löwdin's projections, Sn's valence shell holds 1.71 s and 2.05 p electrons, of which the p orbital along the axis of Vzz holds 0.84 electrons, and the two across it 0.61 each on average. These counts move charge from anions to cations, so they compare only between sites with like neighbours, and to about 0.03 electron. In our tests such counts followed large changes of a gradient, but not always those of about 10%. In a few test crystals an s electron was worth about +3.6 mm/s of shift, and a p electron −0.4."]}, "run_times": {"this_property": ["r²SCAN+rVV10 single point with electric field gradients (24 atoms, 90 k-points): 27 s on 16 vCPUs (Intel Xeon).", "r²SCAN+rVV10 single point (24 atoms, 90 k-points): 83 s on 16 vCPUs (Intel Xeon).", "Together these used 29 vCPU-minutes."]}}